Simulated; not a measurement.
{"formula": "Pd2Ga2Al", "space_group": "P-3m1", "property": "relaxed structure and formation energy", "method": {"name": "r²SCAN", "program": "dft", "known_error": "On alloys and other crystals with few anions or none in our tests, it missed measured formation enthalpies by 0.05 eV per atom and volumes by 1.5% on average. Its competing phases and elements may have used any of our builds. Put on one zero, their energies agreed within 0.13 meV per atom in nine of ten, but about one magnetic run in fifty ended in another state."}, "notes": ["A learned potential took the relaxation's first steps, and DFT finished it. No distortion of lower symmetry was looked for, except any that an order of spins or orbitals brings, so the crystal may be unstable against one.", "The hull is built from a list of measured and predicted phases of these elements, in the same method. Most of those were relaxed by a learned potential and then loosely by DFT, which in a few left the potential's cell as it was.", "In our tests the cohesive energies of 22 transition metals missed by 0.4 eV per atom on average, and a compound carries its elements' errors in proportion.", "The states at the Fermi level are averaged over about 0.1 eV.", "The formation energy is relative to fcc Pd (ferromagnetic in r²SCAN, unlike the real metal; the moments lower that metal by about 10 meV per Pd atom), α-Ga and fcc Al.", "Our list of phases has no other structure of this formula, so none was compared."], "values": {"formation_energy_eV_per_atom": -0.635, "energy_above_hull_meV_per_atom": 11, "cohesive_energy_eV_per_atom": 4.13, "band_gap_eV": 0.0, "states_at_fermi_level_per_eV_per_atom": 0.23, "unenhanced_sommerfeld_coefficient_mJ_per_K2_per_mol_of_atoms": 0.55, "density_g_per_cm3": 7.86, "volume_Å3_per_atom": 16.02, "magnetic_order": "none", "dimensions_of_bonding": 3, "is_polar": false, "nearest_neighbours_Å": {"Pd–Ga": 2.52, "Pd–Al": 2.57}, "neighbours": {"Pd": "5 Ga (1 at 2.52, 1 at 2.63 and 3 at 2.67 Å), 3 Al at 2.57 Å and 3 Pd at 2.90 Å", "Ga": "5 Pd (1 at 2.52, 1 at 2.63 and 3 at 2.67 Å), 3 Ga at 2.84 Å and 3 Al at 3.07 Å", "Al": "6 Pd at 2.57 Å and 6 Ga at 3.07 Å"}, "lowest_mixture_of_other_formulas": [{"formula": "PdAl", "space_group": "P2_13", "share_of_atoms": 0.4, "formation_energy_eV_per_atom": -0.926, "structure_is_from": "the Materials Project"}, {"formula": "Pd3Ga7", "space_group": "Im-3m", "share_of_atoms": 0.4, "formation_energy_eV_per_atom": -0.418, "structure_is_from": "the Materials Project"}, {"formula": "Pd2Ga3", "space_group": "P-3m1", "share_of_atoms": 0.2, "formation_energy_eV_per_atom": -0.538, "structure_is_by_analogy": true}], "energy_above_that_mixture_meV_per_atom": 11}, "structure": {"cell": {"a": 4.239, "c": 5.148}, "sites": [["Pd", "2d", "1/3", "2/3", 0.1504], ["Ga", "2d", "1/3", "2/3", 0.6404], ["Al", "1a", 0, 0, 0]], "relaxed_in": "r²SCAN", "before_relaxation": {"source": "a calculated one from the Alexandria database", "space_group": "P-3m1", "cell": {"a": 4.306, "c": 5.162}, "sites": [["Pd", "2d", "1/3", "2/3", 0.1479], ["Ga", "2d", "1/3", "2/3", 0.6396], ["Al", "1a", 0, 0, 0]]}}, "notes_on_the_results": {"notes": ["The relaxed crystal is itself among the listed phases, one from Alexandria.", "No lower state came from starting with parallel spins."]}, "run_times": {"relaxation_and_ground_state": ["The learned potential PET-MAD, first guess at the structure, which DFT may not use (5 atoms): 11 s on 4 vCPUs (AMD EPYC).", "r²SCAN single point, 5 runs (5 atoms): from 5 s (525 k-points, light settings) to 10 s (1,152 k-points) on 4 vCPUs (AMD EPYC), summing to 38 s.", "r²SCAN relaxation (5 atoms, 486 k-points, 5 steps): 12 s on 4 vCPUs (AMD EPYC).", "r²SCAN single point with band energies (5 atoms, 648 k-points, bands at 330 k-points): 13 s on 4 vCPUs (AMD EPYC).", "Together these used 4.9 vCPU-minutes."]}}